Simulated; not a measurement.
{"formula": "Sc5IrPt2In2", "space_group": "P4/mbm", "property": "electric field gradients and quadrupole couplings", "method": {"name": "r²SCAN", "program": "dft", "known_error": "These runs use's own PAW data, which differ from the ground state's."}, "notes": ["The gradients are for atoms at rest. Vzz is the tensor's principal value of largest size. A coupling is the size of eQVzz/h, for the isotope's tabulated quadrupole moment Q (Stone, IAEA, INDC(NDS)-0833, 2021). A site's number counts its element's sites in the structure's order.", "Spin–orbit coupling is left out, which can move the gradients at and beside Ir, Pt and In. In our tests it moved some heavy elements' by next to nothing, and Bi's in Bi₂Se₃ by over half.", "We haven't compared a gradient at Pt with measurement, so the known error doesn't cover it."], "caution": "Some of these results are doubtful; see the notes after them.", "structure": {"cell": {"a": 11.231, "c": 3.25}, "sites": [["Sc", "2c", 0, 0.5, 0.5], ["Sc", "8j", 0.0661, 0.1894, 0.5], ["Ir", "2a", 0, 0, 0], ["Pt", "4g", 0.366, 0.866, 0], ["In", "4g", 0.1734, 0.6734, 0]], "relaxed_in": "r²SCAN", "starting_structure": "a calculated one from the Alexandria database"}, "values": {"sites": {"Sc1": {"Vzz_1e21_V_per_m2": 5.42, "asymmetry": 0.47, "isotope": "45Sc", "quadrupole_coupling_size_MHz": 28.8, "highest_NQR_line_MHz": 6.03}, "Sc2": {"Vzz_1e21_V_per_m2": 5.54, "asymmetry": 0.71, "isotope": "45Sc", "quadrupole_coupling_size_MHz": 29.5, "highest_NQR_line_MHz": 5.97}, "Ir": {"Vzz_1e21_V_per_m2": 8.58, "asymmetry": 0.0, "Vzz_axis": "along c", "isotope": "191Ir", "quadrupole_coupling_size_MHz": 169, "highest_NQR_line_MHz": 84.6}, "Pt": {"Vzz_1e21_V_per_m2": -17.4, "asymmetry": 0.68}, "In": {"Vzz_1e21_V_per_m2": -4.87, "asymmetry": 0.05, "isotope": "115In", "quadrupole_coupling_size_MHz": 90.9, "highest_NQR_line_MHz": 15.1}}}, "ground_state": {"method": "r²SCAN", "program": "dft", "energy_above_hull_meV_per_atom": 87, "magnetic_order": "none"}, "notes_on_the_results": {"notes": ["By Löwdin's projections in the DFT code, Ir's d orbitals hold 8.16 electrons, and dxy + dx²−y² − (dxz + dyz)/2 − dz² is +0.13, with z along the axis of Vzz. These counts move charge from anions to cations, so they compare only between sites with like neighbours, and to about 0.03 electron. A positive imbalance makes Vzz more positive, but uneven p orbitals, which aren't counted, often outweigh it.", "The gradient at Pt is what is left of large parts that cancel.", "The gradient at Ir is less sure than the known error says.", "At Sc1, Sc2, Pt and In, a coarser mesh of k-points may change the gradient by up to a quarter, or by 0.04 × 10²¹ V/m² where it is small."]}, "run_times": {"this_property": ["r²SCAN single point with electric field gradients (20 atoms, 500 k-points): 3.2 min on 4 vCPUs (Intel Xeon).", "r²SCAN single point with electric field gradients on a coarser k-mesh as a check (20 atoms, 256 k-points): 48 s on 4 vCPUs (Intel Xeon).", "r²SCAN single point (20 atoms, 256 k-points): 75 s on 16 vCPUs (Intel Xeon).", "Together these used 36 vCPU-minutes."]}}